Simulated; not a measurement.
{"formula": "YNiBi2", "space_group": "P4/nmm", "property": "electric field gradients and quadrupole couplings", "method": {"name": "r²SCAN", "program": "our DFT code", "known_error": "In our tests on 74 crystals, 83 quadrupole couplings of various elements lay typically 10% from the measured ones, and within 25% four times in five, though small ones can be far off."}, "notes": ["The gradients are for atoms at rest. Vzz is the tensor's principal value of largest size. A coupling is the size of eQVzz/h, for the isotope's tabulated quadrupole moment Q (Stone, IAEA, INDC(NDS)-0833, 2021, and for Bi arXiv:2503.19488). A site's number counts its element's sites in the structure's order. The gradients are calculated with harder PAW data than usual, which can change the gradients at elements other than Bi by about a tenth.", "Spin–orbit coupling is left out, which can move the gradients at and beside Bi. In our tests it moved some heavy elements' by next to nothing, and Bi's in Bi₂Se₃ by over half.", "The gradient at Ni is less sure than the known error says. In our repeats of gradients over 0.3 × 10²¹ V/m² that passed our other checks, our DFT code's and VASP's sizes differed by over a quarter at 17 of 48 sites of Ni and 12 of 44 of Ir, against 4% of all others."], "caution": "Some of these results are doubtful; see the notes after them.", "structure": {"origin_choice": 2, "cell": {"a": 4.521, "c": 9.416}, "sites": [["Y", "2c", 0.25, 0.25, 0.2278], ["Ni", "2a", 0.75, 0.25, 0], ["Bi", "2b", 0.75, 0.25, 0.5], ["Bi", "2c", 0.25, 0.25, 0.8559]], "relaxed_in": "r²SCAN", "starting_structure": "a calculated one from the Alexandria database"}, "values": {"sites": {"Y": {"Vzz_1e21_V_per_m2": -2.82, "asymmetry": 0.0}, "Ni": {"Vzz_1e21_V_per_m2": 0.83, "asymmetry": 0.0, "isotope": "61Ni", "quadrupole_coupling_size_MHz": 3.24, "highest_NQR_line_MHz": 1.62}, "Bi1": {"Vzz_1e21_V_per_m2": -66.2, "asymmetry": 0.0, "Vzz_axis": "along c", "isotope": "209Bi", "quadrupole_coupling_size_MHz": 675, "highest_NQR_line_MHz": 113}, "Bi2": {"Vzz_1e21_V_per_m2": 14.8, "asymmetry": 0.0, "Vzz_axis": "along c", "isotope": "209Bi", "quadrupole_coupling_size_MHz": 151, "highest_NQR_line_MHz": 25.2}}}, "ground_state": {"method": "r²SCAN", "program": "our DFT code", "energy_above_hull_meV_per_atom": 63, "magnetic_order": "none"}, "notes_on_the_results": {"notes": ["By Löwdin's projections, Bi1's p orbital along the axis of Vzz holds 1.35 electrons, and the two across it 1.01 each on average; Bi2's p orbital along the axis of Vzz holds 1.19 electrons, and the two across it 1.25 each on average. These counts move charge from anions to cations, so they compare only between sites with like neighbours, and to about 0.03 electron. In our tests such counts followed large changes of a gradient, but not always those of about 10%.", "At Y and Ni, a coarser mesh of k-points may change the gradient by up to a quarter, or by 0.04 × 10²¹ V/m² where it is small."]}, "run_times": {"this_property": ["Our DFT code, r²SCAN single point with electric field gradients (8 atoms, 1,944 k-points, 800 eV cutoff): 56 s on 16 vCPUs (AMD EPYC).", "Our DFT code, r²SCAN single point with electric field gradients (8 atoms, 968 k-points, 800 eV cutoff): 74 s on 4 vCPUs (AMD EPYC).", "Our DFT code, r²SCAN single point (8 atoms, 486 k-points): 23 s on 4 vCPUs (AMD EPYC).", "Together these used 21 vCPU-minutes."]}}